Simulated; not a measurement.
{"formula": "Y2Rh2Al", "space_group": "Immm", "property": "Bader charges", "method": {"name": "r²SCAN, with Bader's analysis of the density", "program": "our DFT code", "known_error": "In our tests on over 100 crystals, our DFT code's and VASP's mean charges of an element differed by 0.01 e in the median, and by about 0.3 e at most, in perchlorates, where our DFT code's match a calculation with all the electrons."}, "notes": ["A Bader charge is not an oxidation state: in a salt it's usually smaller, and in an alloy it also counts how the atoms share the space.", "Our own script averages the atoms' charges, and gives any maximum of the density on a bond between two like atoms of a non-metal or metalloid to those atoms.", "Electrons between the atoms, as in an electride, count as an atom's unless the density has a maximum there."], "values": {"mean_charges_e": {"Y": 1.63, "Rh": -2.23, "Al": 1.19}, "mean_basin_volumes_Å3": {"Y": 15.8, "Rh": 28.4, "Al": 12.0}}, "structure": {"cell": {"a": 4.086, "b": 5.827, "c": 8.434}, "sites": [["Y", "4i", 0, 0, 0.3008], ["Rh", "4g", 0, 0.2548, 0], ["Al", "2b", 0, 0.5, 0.5]], "relaxed_in": "r²SCAN", "starting_structure": "a calculated one, made by putting other elements into a structure from the Materials Project or the Crystallography Open Database and relaxing it with the learned potential PET-OMat"}, "ground_state": {"method": "r²SCAN", "program": "our DFT code", "energy_above_hull_meV_per_atom": 0, "magnetic_order": "none"}, "run_times": {"this_property": ["Our DFT code, r²SCAN single point with Bader charges (5 atoms, 864 k-points): 15 s on 4 vCPUs (AMD EPYC)."]}}